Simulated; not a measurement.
{"formula": "LaCo2Ru", "space_group": "R3m", "property": "magnetic ground state among collinear orders", "method": {"name": "r²SCAN", "program": "dft", "known_error": "On metals of V to Ni other than oxides and halides in our tests, it told rightly whether a magnet has a net moment or is an antiferromagnet in 82 of 96, made strong magnets' net moments 14% too large on average, and gave moments to 13 of 22 that have no magnetic order. Its competing phases and elements may have used any of our builds. Put on one zero, their energies agreed within 0.13 meV per atom in nine of ten, but about one magnetic run in fifty ended in another state."}, "notes": ["The moments are spins alone, and a site's is that within a sphere whose radius is about 0.4 of its atom's shortest bond.", "A label such as Co1 counts that element's sites, in the structure's order.", "r²SCAN puts the magnetic metals Cr, Fe and Co too low in energy beside many of their compounds, so one that has been made can seem unstable, most of all where that element is among its competing phases.", "Plain r²SCAN's moments in the antiferromagnetic metals that we tested were about right where the measured ones are large, but 1 to 2 μB too high where those are about 2 μB or less. Plain r²SCAN also gives moments, small or large, to many metals that have no magnetic order."], "caution": "Some of these results are doubtful; see the notes after them.", "values": {"magnetic_order": "antiferromagnetic", "kind_of_order_is_decided_in_this_method": true, "net_moment_μB_per_formula_unit": 0.0, "site_moments_μB": {"Co1": [1.73, -1.73], "Co2": [1.79, -1.79], "Ru": [0.75, -0.75]}, "list_of_orders": [{"order": "the ground state's order (spins opposed in none of the Co1–Co2 pairs at 2.43 Å, all of the Co2–Ru pairs at 4.73 Å, all of the Co1–Co2 pairs at 4.81 Å and none at 4.84 Å)", "energy_meV_per_magnetic_atom": -33}, {"order": "parallel spins", "energy_meV_per_magnetic_atom": 0}, {"order": "spins opposed in 1/3 of the Co1–Co2 pairs at 2.43 Å, all at 4.81 Å and all at 4.84 Å (no moment on Ru)", "energy_meV_per_magnetic_atom": 88}, {"order": "spins opposed in all of the Co1–Co2 pairs at 2.43 Å, none at 4.81 Å and all at 4.84 Å (no moment on Ru)", "energy_meV_per_magnetic_atom": 139}]}, "structure": {"cell": {"a": 4.194, "c": 15.211}, "sites": [["La", "3a", 0, 0, 0], ["Co", "3a", 0, 0, 0.1854], ["Co", "3a", 0, 0, 0.5012], ["Ru", "3a", 0, 0, 0.8104]], "relaxed_in": "r²SCAN", "starting_structure": "a calculated one from the Alexandria database"}, "ground_state": {"method": "r²SCAN", "program": "dft", "energy_above_hull_meV_per_atom": 103}, "notes_on_the_results": {"notes": ["By their coarse meshes of k-points, the list's energies can be several meV off.", "Spins are parallel out to 4.19 Å, and opposed in all of the Co1–Co2 pairs at 4.80 Å and in none at 4.85 Å. The spins form alternating (001) layers, 5.1 Å apart.", "This is the lowest state found from 16 collinear starts. The list's distances and energies, per Co, are from rougher runs with fewer k-points, on the structure relaxed from parallel spins. With the two compared states relaxed and with the full k-points, this state lies 35 meV per Co below parallel spins. The list leaves out further states, from +96 up.", "The ground state leaves out spin–orbit coupling, which is strong on Ru, and can change or remove the moments, and with them the order and any gap."]}}